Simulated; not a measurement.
{"formula": "ZrMoMn", "space_group": "Imma", "property": "relaxed structure and formation energy", "method": {"name": "r²SCAN", "program": "dft", "known_error": "On magnetic metals in our tests, it missed measured formation enthalpies by 0.08 eV per atom and volumes by 2% on average. Its competing phases and elements may have used any of our builds. Put on one zero, their energies agreed within 0.13 meV per atom in nine of ten, but about one magnetic run in fifty ended in another state."}, "notes": ["A learned potential took the relaxation's first steps, and DFT finished it. No distortion of lower symmetry was looked for, except any that an order of spins or orbitals brings, so the crystal may be unstable against one.", "The hull is built from a list of measured and predicted phases of these elements, in the same method. Most of those were relaxed by a learned potential and then loosely by DFT, which in a few left the potential's cell as it was.", "In our tests the cohesive energies of 22 transition metals missed by 0.4 eV per atom on average, and a compound carries its elements' errors in proportion.", "The states at the Fermi level are averaged over about 0.1 eV.", "The formation energy is relative to ω-Zr (lower in r²SCAN than its usual form), bcc Mo and antiferromagnetic δ-Mn (lower in r²SCAN than its usual form).", "Our list of phases has no other structure of this formula, so none was compared.", "r²SCAN can give a metal moments that are too large, or that the real one lacks, and can choose the wrong order."], "structure": {"cell": {"a": 5.122, "b": 5.32, "c": 7.461}, "sites": [["Zr", "4e", 0, 0.25, 0.6257], ["Mo", "4c", 0.25, 0.25, 0.25], ["Mn", "4a", 0, 0, 0]], "relaxed_in": "r²SCAN", "before_relaxation": {"source": "a calculated one, made by putting other elements into a structure from the Materials Project or the Crystallography Open Database and relaxing it with the learned potential PET-OMat", "space_group": "Imma", "cell": {"a": 5.186, "b": 5.287, "c": 7.23}, "sites": [["Zr", "4e", 0, 0.25, 0.6274], ["Mo", "4c", 0.25, 0.25, 0.25], ["Mn", "4a", 0, 0, 0]]}}, "values": {"formation_energy_eV_per_atom": -0.109, "energy_above_hull_meV_per_atom": 41, "cohesive_energy_eV_per_atom": 4.96, "band_gap_eV": 0.0, "states_at_fermi_level_per_eV_per_atom": 0.69, "unenhanced_sommerfeld_coefficient_mJ_per_K2_per_mol_of_atoms": 1.63, "density_g_per_cm3": 7.91, "volume_Å3_per_atom": 16.94, "magnetic_order": "antiferromagnetic", "kind_of_order_is_decided_in_this_method": true, "net_moment_μB_per_formula_unit": 0.0, "dimensions_of_bonding": 3, "is_polar": false, "nearest_neighbours_Å": {"Mo–Mo": 2.56, "Mo–Mn": 2.62, "Zr–Mn": 3.03}, "neighbours": {"Zr": "6 Mn (4 at 3.03 and 2 at 3.09 Å), 6 Mo (2 at 3.08 and 4 at 3.09 Å) and 4 Zr (2 at 3.16 and 2 at 3.26 Å)", "Mo": "2 Mo at 2.56 Å, 4 Mn at 2.62 Å and 6 Zr (2 at 3.08 and 4 at 3.09 Å) [icosahedron]", "Mn": "4 Mo at 2.62 Å, 2 Mn at 2.66 Å and 6 Zr (4 at 3.03 and 2 at 3.09 Å) [icosahedron]"}, "lowest_mixture_of_other_formulas": [{"formula": "ZrMn2", "space_group": "P6_3/mmc", "share_of_atoms": 0.5, "formation_energy_eV_per_atom": -0.171, "structure_is_from": "the Materials Project"}, {"formula": "ZrMo2", "space_group": "Fd-3m", "share_of_atoms": 0.5, "formation_energy_eV_per_atom": -0.13, "structure_is_from": "the Materials Project"}], "energy_above_that_mixture_meV_per_atom": 41}, "notes_on_the_results": {"notes": ["The relaxed crystal is itself among the listed phases, one built by analogy with a form of ZrVMo."]}, "run_times": {"relaxation_and_ground_state": ["The learned potential PET-OMat, first guess at the structure, which DFT may not use (6 atoms): 7 s on 4 vCPUs (AMD EPYC).", "r²SCAN single point, 3 runs (6 atoms, spin-polarised): from 17 s (108 k-points) to 36 s (8×8×8 k-mesh, light settings) on 4 vCPUs (AMD EPYC), summing to 85 s.", "r²SCAN relaxation, 3 runs (spin-polarised): from 14 s (6 atoms, 7×7×7 k-mesh, 6 steps) to 23 s (12 atoms, 200 k-points, 5 steps) on 16 vCPUs (AMD EPYC), summing to 53 s.", "r²SCAN single point, 3 runs (6 atoms, light settings): from 10 s (8×8×8 k-mesh) to 20 s (384 k-points, spin-polarised) on 4 vCPUs (AMD EPYC), summing to 47 s.", "r²SCAN single point, 13 runs (spin-polarised): from 5 s (6 atoms, 8×8×8 k-mesh, light settings) to 30 s (24 atoms, 128 k-points, light settings) on 16 vCPUs (AMD EPYC), summing to 3.3 min.", "r²SCAN single point with band energies (12 atoms, 420 k-points, bands at 205 k-points, spin-polarised): 31 s on 16 vCPUs (AMD EPYC).", "Together these used 84 vCPU-minutes."]}}